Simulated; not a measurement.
{"formula": "Cs4Rb3KBr8", "space_group": "R-3m", "property": "refractive index and optical absorption", "method": {"name": "r²SCAN+rVV10 by independent particles, moved to HSE06's gap, without excitons, local fields, phonons or spin–orbit coupling", "program": "dft", "known_error": "In our tests on 54 crystals with direct gaps over 1.2 eV, it missed the refractive index measured below the gap by 3% on average, while Abbe numbers were about a quarter too high, and absorption near the edge was often only half the measured."}, "notes": ["The onsets rest on HSE06's gap, which is too narrow in such halides, and leave out excitons, which lower a real edge and so take back part of that error. In our tests on five, that gap lay from 1.5 eV under the measured edge of absorption to 0.3 above it.", "The remaining notes are on the crystal's structure and ground state.", "The gap of a halide in r²SCAN+rVV10 is typically 25 to 35% too narrow, by our tests."], "caution": "Some of these results are doubtful; see the notes after them.", "structure": {"cell": {"a": 9.854, "c": 24.42}, "sites": [["Cs", "3a", 0, 0, 0], ["Cs", "9e", 0.5, 0, 0], ["Rb", "9d", 0.5, 0, 0.5], ["K", "3b", 0, 0, 0.5], ["Br", "6c", 0, 0, 0.2446], ["Br", "18h", 0.1638, 0.8362, 0.5767]], "relaxed_in": "r²SCAN+rVV10", "starting_structure": "a calculated one from the Alexandria database"}, "values": {"refractive_index_at_long_wavelengths": 1.62, "electronic_permittivity": 2.61, "refractive_index_at_589_nm": 1.64, "birefringence_at_long_wavelengths": 0.002, "birefringence_at_589_nm": 0.003, "abbe_number": 38, "onset_of_direct_absorption_at_1_per_μm_eV": 5.55, "onset_above_band_gap_eV": 0.02, "onset_of_direct_absorption_at_10_per_μm_eV": 6.3, "direct_absorption_at_589_nm_per_μm": 0, "efficiency_of_an_ideal_solar_cell_0.5_μm_thick_by_direct_absorption_percent": 0.0}, "ground_state": {"method": "r²SCAN+rVV10", "program": "dft", "energy_above_hull_meV_per_atom": 28, "magnetic_order": "none"}, "notes_on_the_results": {"notes": ["Every transition is moved up by 0.68 eV, which makes the least direct gap 5.53 eV, as in HSE06. That is also its band gap. The calculated cell is nearly 4 copies of a smaller one, whose bands it folds together, so the least direct gap here may be an indirect gap of that smaller cell.", "The transition across r²SCAN+rVV10's least direct gap, at Γ in this cell's folded zone, is allowed: its Kane energy 2|p|²/m is 6.49 eV, as a mean over polarisations (6.4 across c and 6.8 along c). That is summed over the 3 transitions within about 0.03 eV of the lowest.", "The polarisations' onsets lie close together: their spread, from where one reaches 1 per μm to where all do, is 0.01 eV.", "Up to 13 eV, the mean ε₂, smoothed by 0.1 eV, has peaks of 3.6 at 8.2 eV, 4.2 at 9.7 eV and 3.1 at 10.5 eV.", "Spin–orbit coupling, which is left out, narrows the band gap by 0.18 eV, and may move the onsets by as much."]}, "run_times": {"this_property": ["HSE06 single point (16 atoms, 2×2×2 k-mesh): 8 s on 16 vCPUs (AMD EPYC).", "r²SCAN+rVV10 single point with independent-particle optics (16 atoms, 3×3×3 k-mesh, 177 bands, k·p interpolation between the k-points): 1.7 min on 4 vCPUs (Intel Xeon).", "r²SCAN+rVV10 single point with independent-particle optics (16 atoms, 3×3×3 k-mesh, 1 k-point for the optics, 59 empty bands): 67 s on 4 vCPUs (Intel Xeon).", "Together these used 14 vCPU-minutes."]}}